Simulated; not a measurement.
{"formula": "HgCdSe2", "space_group": "P3m1", "property": "orbital make-up of the electronic states", "method": {"name": "r²SCAN+rVV10, with Löwdin's projections of the states", "program": "our DFT code", "known_error": "In our tests on 61 crystals, our DFT code and VASP agreed within 0.05 eV on a centre and 1 point on a share nine times in ten, but another choice of orbitals often changes a share by 10 to 60% of itself, and typically moves a centre by 0.1 eV, or by 0.3 for an early metal's d and 0.7 for a metal's p."}, "notes": ["Our DFT code projects the states on free atoms' orbitals, made orthogonal by Löwdin's method, and our own script averages over energy, so counts and shares are approximate.", "A shell's centre is the mean energy of the middle 80% of its filled states, over all its element's atoms, and its marks are the means around their 10% and 90% points. Its count includes its share of the bonds, so a formally empty shell has one too.", "In our tests against measurement (in arXiv:1505.05245 and arXiv:2007.11150), r²SCAN put the d states of Zn and Cd 1.6 to 3.2 eV too high.", "Energies are from the valence-band top, and states are counted down to −17 eV. A shell may have gaps between its marks, so its centre is a mean and needn't be a level. Weight in a distant band can pull a mark far out, and the centre too.", "The shares of the highest filled and the lowest empty state are means over any states that are degenerate with them. Those within 0.3 eV can differ, since a flatter band nearby can outweigh that state.", "These states are calculated without spin–orbit coupling, which would split Hg 5d and Se 4p, and could mix or swap the make-up of the band edges."], "caution": "Some of these results are doubtful; see the notes after them.", "structure": {"cell": {"a": 4.332, "c": 7.069}, "sites": [["Hg", "1a", 0, 0, 0], ["Cd", "1b", "1/3", "2/3", 0.4972], ["Se", "1a", 0, 0, 0.3769], ["Se", "1b", "1/3", "2/3", 0.8725]], "relaxed_in": "r²SCAN+rVV10", "starting_structure": "a calculated one from the Open Quantum Materials Database"}, "values": {"filled_shells": {"Hg 5d": {"electrons_per_atom": 10.0, "centre_eV": -6.46, "lower_mark_eV": -6.8, "upper_mark_eV": -5.2}, "Cd 4d": {"electrons_per_atom": 10.0, "centre_eV": -8.16, "lower_mark_eV": -8.3, "upper_mark_eV": -7.8}, "Se 4p": {"electrons_per_atom": 5.1, "centre_eV": -2.3, "lower_mark_eV": -5.6, "upper_mark_eV": -0.8}}, "shares_within_0.3_eV_of_the_valence_band_top_percent": {"Se 4p": 88, "Hg 5d": 8, "Cd 4d": 2, "the rest": 2}, "shares_within_0.3_eV_of_the_conduction_band_bottom_percent": {"Se 4p": 23, "Hg 5d": 2, "the rest": 75}, "shares_of_the_highest_filled_state_percent": {"Se 4p": 88, "Hg 5d": 9, "Cd 4d": 2, "the rest": 1}, "shares_of_the_lowest_empty_state_percent": {"Se 4p": 14, "Hg 5d": 1, "the rest": 85}}, "ground_state": {"method": "r²SCAN+rVV10", "program": "our DFT code", "energy_above_hull_meV_per_atom": 18, "magnetic_order": "none"}, "notes_on_the_results": {"notes": ["At the conduction-band bottom the band is so light that few k-points lie near it, so the shares within 0.3 eV of it may be off by 10 points.", "The rest of the states lies in shells that aren't named, such as most elements' outer s, or in no orbital, as between the atoms. At the conduction-band bottom it is so large that the named shells are a poor description. Most metals' empty p shells aren't projected on, so their neighbours' counts and shares take in part of that weight.", "The remaining notes are on the crystal's structure and ground state.", "In r²SCAN+rVV10, a gap as narrow as this crystal's is often half the real one, or less."]}, "run_times": {"this_property": ["Our DFT code, r²SCAN+rVV10 single point with density of states (4 atoms, 500 k-points, 1,800-point k-mesh for the density of states): 13 s on 16 vCPUs (AMD EPYC)."]}}